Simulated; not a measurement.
{"formula": "Mg2Au2Sb", "space_group": "P4/mbm", "property": "orbital make-up of the electronic states", "method": {"name": "r²SCAN, with Löwdin's projections of the states", "program": "our DFT code", "known_error": "In our tests on 61 crystals, our DFT code and VASP agreed within 0.05 eV on a centre and 1 point on a share nine times in ten, but another choice of orbitals often changes a share by 10 to 60% of itself, and typically moves a centre by 0.1 eV, or by 0.3 for an early metal's d and 0.7 for a metal's p."}, "notes": ["Our DFT code projects the states on free atoms' orbitals, made orthogonal by Löwdin's method, and our own script averages over energy, so counts and shares are approximate.", "A shell's centre is the mean energy of the middle 80% of its filled states, over all its element's atoms, and its marks are the means around their 10% and 90% points. Its count includes its share of the bonds, so a formally empty shell has one too.", "Energies are from the Fermi level, and states are counted down to −12 eV, or −17 for Sb 5s and Sb 5p. A shell may have gaps between its marks, so its centre is a mean and needn't be a level. Weight in a distant band can pull a mark far out, and the centre too.", "Densities of states are of both spins, and are converged to about 5%, except beside narrow peaks and in dips. Those at the Fermi level are averaged over about 0.1 eV, so beside a steep edge they take in its tail.", "These states are calculated without spin–orbit coupling, which would split Au 5d and Sb 5p."], "caution": "Some of these results are doubtful; see the notes after them.", "structure": {"cell": {"a": 7.747, "c": 3.292}, "sites": [["Mg", "4g", 0.1602, 0.6602, 0], ["Au", "4h", 0.3667, 0.8667, 0.5], ["Sb", "2b", 0, 0, 0.5]], "relaxed_in": "r²SCAN", "starting_structure": "a calculated one from the Alexandria database"}, "values": {"filled_shells": {"Au 5d": {"electrons_per_atom": 9.8, "centre_eV": -5.21, "lower_mark_eV": -6.2, "upper_mark_eV": -4.0}, "Sb 5s": {"electrons_per_atom": 1.9, "centre_eV": -9.5, "lower_mark_eV": -11.4, "upper_mark_eV": -3.4}, "Sb 5p": {"electrons_per_atom": 3.9, "centre_eV": -3.53, "lower_mark_eV": -6.8, "upper_mark_eV": -0.8}}, "states_at_the_fermi_level_per_eV_per_atom": 0.32, "mean_states_per_eV_per_atom_in_ranges_from_the_fermi_level": {"−1.5 to 0 eV": 0.3, "−0.3 to 0 eV": 0.29, "0 to 0.3 eV": 0.37, "0 to 1.5 eV": 0.32}, "shares_at_the_fermi_level_percent": {"Sb 5p": 28, "Au 5d": 6, "Sb 5s": 3, "the rest": 63}, "states_at_the_fermi_level_per_eV_per_atom_of_its_element": {"Au 5d": 0.045, "Sb 5s": 0.047, "Sb 5p": 0.45}}, "ground_state": {"method": "r²SCAN", "program": "our DFT code", "energy_above_hull_meV_per_atom": 111, "magnetic_order": "none"}, "notes_on_the_results": {"notes": ["Within 1.5 eV of the Fermi level the density of states, per eV and atom and averaged over about 0.1 eV, is highest (0.39) at +0.20 eV. Within 1.5 eV of the Fermi level it is lowest (0.25) at −0.55 eV.", "The rest of the states lies in shells that aren't named, such as most elements' outer s, or in no orbital, as between the atoms. At the Fermi level it is so large that the named shells are a poor description. Most metals' empty p shells aren't projected on, so their neighbours' counts and shares take in part of that weight."]}, "run_times": {"this_property": ["Our DFT code, r²SCAN single point with density of states (10 atoms, 275 k-points, 1,620-point k-mesh for the density of states): 21 s on 16 vCPUs (Intel Xeon)."]}}